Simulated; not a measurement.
{"formula": "Sb2S3", "space_group": "P-1", "property": "point defect", "of": {"defect": "Sn on Sb's site", "site": ["Sb", "2i", 0.3882, 0.3664, 0.8343]}, "method": {"name": "DD-RSH-CAM supercell at one k-point, with the atoms held where r²SCAN+rVV10 left them after a search in PBEsol, and corrected for its size", "program": "VASP 6.6.1, with our DFT code for the band gap and the permittivities, and pydefect 0.10.1 for the correction", "known_error": "Seventeen donors' levels were 0.19 eV from measured ones on average, but the six deeper than 0.1 eV were 0.4 off and the worst 1.7."}, "notes": ["Charges from +1 to −1 were calculated, in a supercell of 60 atoms whose images lie 10.9 Å apart. There, at one mean-value k-point, away from Γ, VASP relaxed twelve defect structures with PBEsol, and then, with r²SCAN+rVV10, the best at each charge that the defect held. A relaxation stops, often at its first step in the second functional, once it is predicted to gain under 4 meV more in the first or 8 meV in the second, and that gain is counted. One that runs out of steps may have up to 50 meV left. The size correction (after Kumagai and Oba) uses a static permittivity of 8.0 to 12.2 by axis. Of three sites it is on the one that is lowest at a charge of −1, by 0.02 and 0.05 eV in PBEsol. Its other charges were started only there, and on another site its levels may differ. Of the four sites that Sb has, only three were calculated.", "VASP then ran DD-RSH-CAM on four of the defect's structures and on the perfect cell, with the atoms held. Those are the states that were stable in r²SCAN or might become so, and the hybrid hasn't tested any other charge. The valence-band top is the perfect cell's highest level, moved by r²SCAN's step from its k-point to the true top, and the gap of 2.7 eV is DD-RSH-CAM's by our DFT code. These values leave out spin–orbit coupling, which narrows the ground state's gap by 0.03 eV. DD-RSH-CAM's share of exact exchange falls from 100% at short range to 14% at long range, which is the inverse of the crystal's electronic permittivity, and is half way between at 0.4 Å.", "Only the nearest neighbours are listed, so longer bonds may be left out.", "The remaining notes are on the crystal's structure and ground state.", "The gap in r²SCAN+rVV10 is typically 20 to 30% too narrow, by our tests."], "caution": "Some of these results are doubtful; see the notes after them.", "structure": {"cell": {"a": 6.211, "b": 8.804, "c": 10.501, "alpha": 100.19, "beta": 97.85, "gamma": 89.09}, "sites": [["Sb", "2i", 0.0624, 0.1378, 0.1507], ["Sb", "2i", 0.1632, 0.8184, 0.3454], ["Sb", "2i", 0.42, 0.6965, 0.6632], ["Sb", "2i", 0.3882, 0.3664, 0.8343], ["S", "2i", 0.0593, 0.0904, 0.3766], ["S", "2i", 0.0383, 0.27, 0.8752], ["S", "2i", 0.2321, 0.394, 0.2366], ["S", "2i", 0.2777, 0.4308, 0.6141], ["S", "2i", 0.3106, 0.7678, 0.8841], ["S", "2i", 0.4879, 0.892, 0.2608]], "relaxed_in": "r²SCAN+rVV10", "starting_structure": "a guess, made by putting other elements into another crystal's structure, and relaxing or resizing it with learned potentials"}, "values": {"host_band_gap_eV": 2.73, "stable_charges": [1, 0, -1], "transition_levels": [{"charges": "+1/0", "above_valence_band_eV": 1.11, "below_conduction_band_eV": 1.62}, {"charges": "0/-1", "above_valence_band_eV": 1.16, "below_conduction_band_eV": 1.57}]}, "ground_state": {"method": "r²SCAN+rVV10", "program": "our DFT code", "energy_above_hull_meV_per_atom": 39, "magnetic_order": "none"}, "notes_on_the_results": {"notes": ["As the Fermi level rises through the gap, the defect's charge goes from +1 to 0, then −1. (+1/0) lies 1.11 eV above the valence-band top and 1.62 eV below the conduction-band bottom. (0/−1) lies 1.16 eV above the valence-band top and 1.57 eV below the conduction-band bottom.", "Counting from the valence-band top, the study from r²SCAN+rVV10's energies, in HSE06's gap of 2.4 eV, has (+1/0) at 0.87 eV; (0/−1) at 0.91 eV. That puts (+1/0) 1.57 eV and (0/−1) 1.53 eV below HSE06's conduction-band bottom. That study's energy at a charge of 0 isn't plain r²SCAN's, whose self-interaction tends to spread a carrier. The trapped hole's energy is taken from its orbital, as calculated in the same structure without that carrier.", "At a charge of −1, it has 3 S at 2.59 to 2.63 Å, where Sb had 3 S at 2.47 Å. At a charge of 0, with one unpaired electron and 42% of the atoms' spin on one Sn, it has 3 S at 2.50 Å, where Sb had 3 S at 2.47 Å. At a charge of +1, it has 4 S at 2.41 to 2.51 Å, where Sb had 3 S at 2.47 Å, and lies 0.9 Å off the site, and 2 S atoms have moved 0.8 to 0.9 Å off their sites.", "With self-interaction taken out, the study in r²SCAN traps a hole 0.91 eV from the valence-band top, at a charge of 0. Methods can differ by half an eV or more on such a carrier, even on one structure.", "At a charge of +1 at least one starting structure didn't settle, or rearranged the whole cell, and is left out.", "The charge 0 is stable by only 0.02 eV, which is within this method's error, so it may not be stable at all.", "The remaining notes are on the crystal's structure and ground state.", "The crystal lies 39 meV per atom above another structure of this formula, one from the Materials Project in space group Pnma, whose strongest bonds, judged by their lengths, form chains."]}, "run_times": {"this_property": ["Our DFT code, r²SCAN DFPT permittivity and Born charges with their ground state (20 atoms, 36 k-points, further k-points of its own for the field's response): 57 s on 16 vCPUs (AMD EPYC).", "Our DFT code, RPA@r²SCAN dielectric matrix at one q-point with its ground state (20 atoms, 2 k-points, 2,336 empty bands, 100 eV screening cutoff): 2.2 min on 16 vCPUs (AMD EPYC).", "Our DFT code, DD-RSH-CAM single point (20 atoms, 24 k-points): 3.8 min on 32 vCPUs (AMD EPYC).", "Our DFT code, DD-RSH-CAM's screened stand-in single point with band energies (20 atoms, 24 k-points, bands at 4 k-points): 5.1 min on 32 vCPUs (AMD EPYC).", "Our DFT code, r²SCAN single point (20 atoms, 24 k-points): 18 s on 4 vCPUs (AMD EPYC).", "Our DFT code, r²SCAN single point (20 atoms, 72 k-points): 14 s on 16 vCPUs (AMD EPYC).", "Our DFT code, r²SCAN single point with band energies, 3 runs (20 atoms, 24 k-points): from 9 s (bands at 15 k-points) to 14 s (bands at 45 k-points) on 16 vCPUs (AMD EPYC), summing to 36 s.", "Our DFT code, HSE06 single point with band energies (20 atoms, 24 k-points, bands at 4 k-points): 4.2 min on 32 vCPUs (AMD EPYC).", "Our DFT code, r²SCAN single point with band energies (20 atoms, 40 k-points, bands at 4 k-points): 11 s on 16 vCPUs (AMD EPYC).", "Our DFT code, r²SCAN DFPT Γ-point phonons, permittivity and Born charges with their ground state (20 atoms, 36 k-points, further k-points of its own for the field's response): 2.2 min on 16 vCPUs (AMD EPYC).", "pydefect, finite-size charge corrections, 20 runs: 2 to 4 s each on 4 vCPUs, summing to 50 s.", "Its runs, timed or not, include those on the perfect crystal, and the semilocal search for the defect's structures."]}}